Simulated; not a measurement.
{"formula": "BaCuP", "space_group": "P-6m2", "property": "relaxed structure and formation energy", "method": {"name": "r²SCAN", "program": "dft", "known_error": "On compounds other than oxides and halides in our tests, it missed measured formation enthalpies by 0.06 eV per atom and volumes by 1.6% on average. Its competing phases and elements may have used any of our builds. Put on one zero, their energies agreed within 0.13 meV per atom in nine of ten, but about one magnetic run in fifty ended in another state."}, "notes": ["A learned potential took the relaxation's first steps, and DFT finished it. No distortion of lower symmetry was looked for, except any that an order of spins or orbitals brings, so the crystal may be unstable against one.", "The hull is built from a list of measured and predicted phases of these elements, in the same method. Most of those were relaxed by a learned potential and then loosely by DFT, which in a few left the potential's cell as it was.", "In our tests the cohesive energies of 22 transition metals missed by 0.4 eV per atom on average, and a compound carries its elements' errors in proportion.", "A label such as Ba1 counts that element's sites, in the structure's order.", "The formation energy is relative to bcc Ba, fcc Cu and black P (measured enthalpies usually start from red P or else from white P, which lies higher)."], "caution": "Some of these results are doubtful; see the notes after them.", "structure": {"cell": {"a": 4.18, "c": 23.068}, "sites": [["Ba", "1a", 0, 0, 0], ["Ba", "2g", 0, 0, 0.1999], ["Ba", "2g", 0, 0, 0.3998], ["Cu", "1d", "1/3", "2/3", 0.5], ["Cu", "2h", "1/3", "2/3", 0.2997], ["Cu", "2i", "2/3", "1/3", 0.1001], ["P", "1f", "2/3", "1/3", 0.5], ["P", "2h", "1/3", "2/3", 0.1], ["P", "2i", "2/3", "1/3", 0.2999]], "relaxed_in": "r²SCAN", "before_relaxation": {"source": "a calculated one from the Open Quantum Materials Database", "space_group": "P-6m2", "cell": {"a": 4.202, "c": 23.107}, "sites": [["Ba", "1a", 0, 0, 0], ["Ba", "2g", 0, 0, 0.1996], ["Ba", "2g", 0, 0, 0.3999], ["Cu", "1d", "1/3", "2/3", 0.5], ["Cu", "2h", "1/3", "2/3", 0.2995], ["Cu", "2i", "2/3", "1/3", 0.0998], ["P", "1f", "2/3", "1/3", 0.5], ["P", "2h", "1/3", "2/3", 0.0994], ["P", "2i", "2/3", "1/3", 0.3002]]}}, "values": {"formation_energy_eV_per_atom": -0.886, "energy_above_hull_meV_per_atom": 0, "cohesive_energy_eV_per_atom": 3.99, "band_gap_eV": 0.0, "states_at_fermi_level_per_eV_per_atom": 0.08, "unenhanced_sommerfeld_coefficient_mJ_per_K2_per_mol_of_atoms": 0.18, "density_g_per_cm3": 5.52, "volume_Å3_per_atom": 23.27, "magnetic_order": "none", "dimensions_of_bonding": 3, "is_polar": false, "nearest_neighbours_Å": {"Cu–P": 2.41, "Ba–Cu": 3.33}, "neighbours": {"Ba1, Ba2 and Ba3": "6 P at 3.34 Å and 6 Cu at 3.33 to 3.34 Å", "Cu1": "3 P at 2.41 Å [CuP₃ trigonal plane]", "Cu2 and Cu3": "3 P at 2.41 Å and 6 Ba at 3.33 to 3.34 Å [CuP₃ trigonal plane]", "P1, P2 and P3": "3 Cu at 2.41 Å and 6 Ba at 3.34 Å [PCu₃Ba₆ tricapped trigonal prism]"}, "lowest_mixture_of_other_formulas": [{"formula": "Ba2CuP2", "space_group": "C2/m", "share_of_atoms": 0.833, "formation_energy_eV_per_atom": -0.992, "structure_is_from": "Alexandria"}, {"formula": "Cu", "share_of_atoms": 0.167}], "energy_above_that_mixture_meV_per_atom": -59}, "notes_on_the_results": {"notes": ["The states at the Fermi level are averaged over about 0.1 eV. Its bands overlap so little that this average may be what gives it most of them, so they and the Sommerfeld coefficient are only rough.", "Through its 6 P, each Ba shares faces with 2 Ba, edges with 6 Ba and 6 Cu, and corners with 12 Ba (Ba–P–Ba 138°) and 6 Cu. Through its 3 P, each Cu shares edges with 6 Ba, and corners with 6 Ba and 6 Cu (Cu–P–Cu 120°).", "Another structure of this formula, one from the Materials Project in space group P6_3/mmc, is level with the crystal, and has nearly the same volume.", "No lower state came from starting with parallel spins.", "It has no gap, as the valence and conduction bands overlap, by at least 0.11 eV.", "Its bands, in r²SCAN, touch or overlap only slightly, and that functional can close a real gap."]}, "run_times": {"relaxation_and_ground_state": ["The learned potential PET-MAD, first guess at the structure, which DFT may not use (15 atoms): 12 s on 4 vCPUs (AMD EPYC).", "r²SCAN single point, 4 runs (15 atoms): from 10 s (162 k-points, light settings) to 56 s (162 k-points, spin-polarised, light settings) on 4 vCPUs, summing to 2.4 min.", "r²SCAN single point (15 atoms, 432 k-points): 26 s on 16 vCPUs (Intel Xeon).", "r²SCAN relaxation (15 atoms, 162 k-points, 4 steps): 35 s on 16 vCPUs (AMD EPYC).", "r²SCAN single point with band energies, 2 runs (15 atoms, 200 k-points): 22 s (bands at 78 k-points) and 45 s (bands at 198 k-points) on 16 vCPUs (Intel Xeon).", "r²SCAN single point with band energies (15 atoms, 200 k-points, bands at 14 k-points): 63 s on 4 vCPUs (Intel Xeon).", "Together these used 49 vCPU-minutes."]}}